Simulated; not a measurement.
{"formula": "C11H10ClNO3", "space_group": "P2_1", "property": "orbital make-up of the electronic states", "method": {"name": "r²SCAN+rVV10, with Löwdin's projections of the states", "program": "our DFT code", "known_error": "In our tests on 61 crystals, our DFT code and VASP agreed within 0.05 eV on a centre and 1 point on a share nine times in ten, but another choice of orbitals often changes a share by 10 to 60% of itself, and typically moves a centre by 0.1 eV, or by 0.3 for an early metal's d and 0.7 for a metal's p."}, "notes": ["Our DFT code projects the states on free atoms' orbitals, made orthogonal by Löwdin's method, and our own script averages over energy, so counts and shares are approximate.", "A shell's centre is the mean energy of the middle 80% of its filled states, over all its element's atoms, and its marks are the means around their 10% and 90% points. Its count includes its share of the bonds, so a formally empty shell has one too.", "Energies are from the valence-band top, and states are counted down to −12 eV. A shell may have gaps between its marks, so its centre is a mean and needn't be a level. Weight in a distant band can pull a mark far out, and the centre too.", "The shares of the highest filled and the lowest empty state are means over any states that are degenerate with them. Those within 0.3 eV can differ, since a flatter band nearby can outweigh that state.", "The rest of the states lies in shells that aren't named, such as most elements' outer s, or in no orbital, as between the atoms.", "The remaining notes are on the crystal's structure and ground state.", "In a crystal of molecules, the gap in r²SCAN+rVV10 was typically 35 to 45% narrower than by G₀W₀ in our tests."], "caution": "Some of these results are doubtful; see the notes after them.", "values": {"filled_shells": {"C 2p": {"electrons_per_atom": 2.7, "centre_eV": -4.98, "lower_mark_eV": -9.4, "upper_mark_eV": -1.1}, "H 1s": {"electrons_per_atom": 0.6, "centre_eV": -5.85, "lower_mark_eV": -10.1, "upper_mark_eV": -3.3}, "O 2p": {"electrons_per_atom": 4.7, "centre_eV": -3.84, "lower_mark_eV": -8.2, "upper_mark_eV": -1.1}, "N 2p": {"electrons_per_atom": 3.8, "centre_eV": -5.91, "lower_mark_eV": -10.1, "upper_mark_eV": -0.9}, "Cl 3p": {"electrons_per_atom": 5.1, "centre_eV": -3.19, "lower_mark_eV": -6.6, "upper_mark_eV": -1.5}}, "shares_within_0.3_eV_of_the_valence_band_top_percent": {"C 2p": 70, "N 2p": 11, "O 2p": 9, "Cl 3p": 8, "H 1s": 1, "the rest": 1}, "shares_within_0.3_eV_of_the_conduction_band_bottom_percent": {"C 2p": 82, "O 2p": 11, "Cl 3p": 2, "H 1s": 1, "N 2p": 1, "the rest": 4}, "shares_of_the_highest_filled_state_percent": {"C 2p": 70, "N 2p": 13, "O 2p": 11, "Cl 3p": 4, "H 1s": 1, "the rest": 2}, "shares_of_the_lowest_empty_state_percent": {"C 2p": 80, "O 2p": 12, "H 1s": 2, "Cl 3p": 1, "the rest": 4}}, "structure": {"cell": {"a": 6.237, "b": 7.153, "c": 11.607, "beta": 102.53}, "sites": [["C", "2a", 0.0251, 0, 0.0388], ["C", "2a", 0.0611, 0.5692, 0.4636], ["C", "2a", 0.1185, 0.9314, 0.1504], ["C", "2a", 0.1366, 0.9809, 0.9485], ["C", "2a", 0.1707, 0.0454, 0.6033], ["C", "2a", 0.3255, 0.8496, 0.1748], ["C", "2a", 0.343, 0.8928, 0.9683], ["C", "2a", 0.4107, 0.877, 0.7601], ["C", "2a", 0.4355, 0.8323, 0.0836], ["C", "2a", 0.4226, 0.3232, 0.3085], ["C", "2a", 0.4681, 0.8594, 0.8786], ["H", "2a", 0.0669, 0.667, 0.5355], ["H", "2a", 0.0596, 0.0347, 0.8626], ["H", "2a", 0.0639, 0.8677, 0.7158], ["H", "2a", 0.132, 0.4361, 0.4992], ["H", "2a", 0.1342, 0.5671, 0.9775], ["H", "2a", 0.1635, 0.6218, 0.4056], ["H", "2a", 0.3992, 0.799, 0.2625], ["H", "2a", 0.3665, 0.3066, 0.089], ["H", "2a", 0.4019, 0.2125, 0.4588], ["H", "2a", 0.4034, 0.268, 0.8985], ["O", "2a", 0.2255, 0.3399, 0.269], ["O", "2a", 0.3279, 0.131, 0.5791], ["O", "2a", 0.4887, 0.7499, 0.5879], ["N", "2a", 0.201, 0.925, 0.6955], ["Cl", "2a", 0.0287, 0.4467, 0.7392]], "relaxed_in": "r²SCAN+rVV10", "starting_structure": "a measured one from the Crystallography Open Database"}, "ground_state": {"method": "r²SCAN+rVV10", "program": "our DFT code", "energy_above_hull_meV_per_atom": 239, "magnetic_order": "none"}, "notes_on_the_results": {"notes": ["What a shell has below the lowest energy that is counted, as in the 2s bands of N, O and F, is left out, so its count can be short. That limit may run through a band here, so the marks and centres of H 1s and N 2p may depend on it.", "The remaining notes are on the crystal's structure and ground state.", "Its volume ends 8% smaller than in the measured structure from which it began. The calculation leaves out thermal and zero-point expansion."]}, "run_times": {"this_property": ["Our DFT code, r²SCAN+rVV10 single point with density of states (52 atoms, 48 k-points, 360-point k-mesh for the density of states): 2.0 min on 16 vCPUs (AMD EPYC)."]}}